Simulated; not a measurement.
{"formula": "ScInSe3", "space_group": "Cmc2_1", "property": "Seebeck coefficient against doping and temperature", "of": {"carriers": "holes"}, "method": {"name": "Boltzmann equation at a constant relaxation time, on r²SCAN's bands with spin–orbit coupling and without rVV10", "program": "The DFT code and BoltzTraP2 26.3.1", "known_error": "In our tests on 18 doped crystals with gaps under 1 eV in r²SCAN, it missed 76 measured coefficients by 24 μV/K in the median, and nine in ten by under 100. Our checks add no k-points between the lines that a note describes, so a value can occasionally be off by several times what they show, above all where many bands cross near an edge, as in a supercell."}, "notes": ["Each mass is that of one parabolic band with as many holes and the same conductivity or Seebeck coefficient. Those are of the holes alone, and count the undoped crystal's own among them.", "The values without an axis are for grains of all orientations side by side.", "While one sign of carrier conducts, the coefficient depends on how the relaxation time changes with energy, and not on its length. The second set of values has scattering in proportion to the density of states, which in doped crystals missed measurements by more, nearly always falling short, and sometimes had the wrong sign.", "The highest power factor is sought among the dopings of 10¹⁷ to 10²¹ per cm³ that give the coefficient the carriers' own sign, and leave the Fermi level within 0.5 eV of the gap.", "Doping only moves the Fermi level in the static crystal's bands, which is crude at 10²¹ per cm³. Phonon drag and polarons are left out, and whether the crystal can be so doped or so heated isn't calculated."], "caution": "Some of these results are doubtful; see the notes after them.", "values": {"net_doping_per_cm3": [1e+18, 1e+19, 1e+20, 1e+21], "seebeck_coefficient_microvolt_per_K": {"300 K": [474, 280, 109, 33], "600 K": [566, 370, 184, 66], "900 K": [202, 421, 241, 98]}, "seebeck_coefficient_with_scattering_by_density_of_states_microvolt_per_K": {"300 K": [424, 232, 72, -1], "600 K": [509, 313, 127, 2], "900 K": [247, 356, 171, 18]}, "seebeck_coefficient_by_axis_microvolt_per_K": {"a": {"300 K": [491, 298, 133, 50], "600 K": [607, 413, 229, 98], "900 K": [79, 470, 297, 141]}, "b": {"300 K": [467, 272, 99, 14], "600 K": [549, 352, 163, 32], "900 K": [570, 401, 209, 56]}, "c": {"300 K": [498, 303, 128, 45], "600 K": [594, 402, 216, 80], "900 K": [-182, 428, 272, 108]}}, "conductivity_over_relaxation_time_1e18_per_ohm_m_s": {"300 K": [0.044, 0.43, 3.9, 24], "600 K": [0.037, 0.37, 3.4, 22], "900 K": [0.06, 0.31, 2.9, 20]}, "conductivity_over_relaxation_time_by_axis_1e18_per_ohm_m_s": {"a": {"300 K": [0.017, 0.16, 1.7, 22], "600 K": [0.018, 0.18, 1.8, 21], "900 K": [0.044, 0.19, 1.9, 20]}, "b": {"300 K": [0.097, 0.95, 8.1, 30], "600 K": [0.075, 0.74, 6.5, 28], "900 K": [0.077, 0.56, 5.0, 25]}, "c": {"300 K": [0.017, 0.17, 1.8, 19], "600 K": [0.018, 0.18, 1.8, 18], "900 K": [0.06, 0.18, 1.8, 16]}}, "undoped_seebeck_coefficient_microvolt_per_K": {"600 K": -173, "900 K": -163}, "undoped_seebeck_coefficient_with_scattering_by_density_of_states_microvolt_per_K": {"600 K": 63, "900 K": -67}, "undoped_seebeck_coefficient_by_axis_microvolt_per_K": {"a": {"600 K": -457, "900 K": -299}, "b": {"600 K": 862, "900 K": 621}, "c": {"600 K": -658, "900 K": -468}}, "undoped_conductivity_over_relaxation_time_1e18_per_ohm_m_s": {"600 K": 0.0021, "900 K": 0.057}, "undoped_conductivity_over_relaxation_time_by_axis_1e18_per_ohm_m_s": {"a": {"600 K": 0.0016, "900 K": 0.048}, "b": {"600 K": 0.0018, "900 K": 0.04}, "c": {"600 K": 0.0029, "900 K": 0.081}}, "undoped_carriers_of_each_sign_per_cm3": {"600 K": 2.4e+16, "900 K": 7.1e+17}, "fermi_level_below_the_valence_band_top_eV": {"300 K": [-0.08, -0.02, 0.08, 0.31], "600 K": [-0.22, -0.1, 0.04, 0.29], "900 K": [-0.36, -0.2, -0.01, 0.26]}, "conductivity_mass_in_electron_masses": {"300 K": [0.65, 0.66, 0.73, 1.2], "600 K": [0.76, 0.77, 0.83, 1.3], "900 K": [0.91, 0.92, 0.97, 1.4]}, "seebeck_mass_in_electron_masses": {"300 K": [0.86, 0.86, 0.86, 1.1], "600 K": [0.88, 0.89, 0.9, 1.1], "900 K": [0.95, 0.96, 0.98, 1.2]}, "highest_power_factor_over_relaxation_time_1e10_W_per_m_K2_s": {"300 K": 4.9, "600 K": 12, "900 K": 21}, "doping_at_that_power_factor_per_cm3": {"300 K": 6e+19, "600 K": 2e+20, "900 K": 4e+20}, "seebeck_coefficient_at_that_power_factor_microvolt_per_K": {"300 K": 146, "600 K": 147, "900 K": 141}, "gap_of_these_bands_eV": 0.86}, "structure": {"cell": {"a": 3.884, "b": 19.191, "c": 6.852}, "sites": [["Sc", "4a", 0, 0.1662, 0], ["In", "4a", 0, 0.3608, 0.0144], ["Se", "4a", 0, 0.0838, 0.3145], ["Se", "4a", 0, 0.2454, 0.6566], ["Se", "4a", 0, 0.4135, 0.3617]], "relaxed_in": "r²SCAN+rVV10", "starting_structure": "a calculated one from the Alexandria database"}, "ground_state": {"method": "r²SCAN+rVV10", "program": "dft", "energy_above_hull_meV_per_atom": 62, "magnetic_order": "none"}, "notes_on_the_results": {"notes": ["The undoped crystal's own electrons and holes change the coefficient by 10 μV/K or more up to 10¹⁹ per cm³ at 900 K, and the second set's often at heavier doping and lower temperature too. Those values hang on the gap, and on giving electrons and holes the same relaxation time. r²SCAN usually makes a gap too narrow. HSE06 gives these bands a gap of 1.29 eV.", "The bands have a gap of 0.86 eV, against a gap of 0.94 eV without spin–orbit coupling.", "Within 0.3 eV of their top, the valence bands have maxima at Γ (one valley) and at Γ (one valley, 0.22 eV lower).", "The sums count the calculated bands' states within 1.2 eV of the band edges, with BoltzTraP2's limit on the Fermi function's argument (fd._FD_XMAX) set to 60. For the second set, our script finds the mean squared velocity at each energy in bins of 0.005 meV, on up to eight randomly shifted k-meshes.", "BoltzTraP2 interpolated the bands from 1,080 k-points that symmetry leaves distinct, and misses further points near the edges by about 1 meV. The crystal's lattice planes lie up to 9.6 Å apart, so each k-point near a band edge was put on a line of 16 across the zone, at right angles to those planes. As a check, the sums were repeated with lines of half as many, and with a Fourier series that is smoother from one line to the next, each time with other random shifts. That changes the given tables of Seebeck coefficients and conductivities by 2% or less, with a coefficient's size taken as at least 86 μV/K and at most 500.", "The undoped values hang on the gap, and the coefficient above all on the assumption that electrons and holes have the same relaxation time. At 600 K the two sets disagree even in its sign, so the bands alone don't settle it. At 600 K they hold only for a perfect crystal, since a real one's defects can outnumber so few carriers. At 300 K so few carriers cross the gap that they aren't given.", "The remaining notes are on the crystal's structure and ground state.", "At its size, the gap in r²SCAN+rVV10 is typically 20 to 40% too narrow, by our tests, and can be under half the real one."]}, "run_times": {"this_property": ["r²SCAN single point, 2 runs (10 atoms): 10 s (36 k-points) and 33 s (144 k-points) on 4 vCPUs (Intel Xeon).", "r²SCAN single point with band energies, 2 runs (10 atoms, 135 k-points): 26 s (bands at 24 k-points) and 41 s (bands at 118 k-points) on 4 vCPUs.", "r²SCAN single point with band energies (10 atoms, 135 k-points, bands at 10 k-points): 3 s on one H100 GPU.", "r²SCAN+SOC single point with band energies, 3 runs (10 atoms, 120 k-points): from 28 s (bands at 40 k-points) to 57 s (bands at 160 k-points) on 16 vCPUs (AMD EPYC), summing to 2.3 min.", "r²SCAN+SOC single point with band energies, 4 runs (10 atoms, 120 k-points): from 3.2 min to 9.0 min (both of those: bands at 201 k-points) on 16 vCPUs (Intel Xeon), summing to 19 min.", "BoltzTraP2, band interpolation and Boltzmann transport, 3 runs (10 atoms, 20 bands): from 18 s (563 irreducible k-points) to 29 s (1,080 irreducible k-points) on 4 vCPUs (AMD EPYC), summing to 69 s.", "BoltzTraP2, band interpolation and search for valleys (10 atoms, 20 bands, 283 irreducible k-points): 2 s on 4 vCPUs (AMD EPYC).", "Together these used 5.8 vCPU-hours and 3 s of an H100."]}}